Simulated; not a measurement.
{"material": "amorphous SiO₂/largely crystalline HfO₂ with an oxide layer of 75% Mo and 25% Ta", "family": "dipole layers between amorphous silica and largely crystalline hafnia", "design": {"dopant": "Ta", "codopant": "Mo", "share": 75}, "added_cations_1e14_per_cm2": {"Mo": 5.44, "Ta": 1.81}, "method": "Learned potentials made this structure. NEP89 quenched the two films, and PET-MAD relaxed them, and then, with every mass set to 25 u, melted the middle of the stack at 5000 K, held it at 3200 K for 4.5 ps, cooled it to 1400 K in 9 ps and then to 100 K, and relaxed it. r²SCAN at 500 eV (PAW, Γ point, dipole correction) then relaxed it for up to 12 steps, towards 0.12 eV/Å. Atoms tagged 0 stayed where the potentials put them, and those tagged 2 moved as one body. The undoped stacks' and crystalline oxides' values were calculated beforehand in the DFT code, with the same PAW files. A threshold shift is the vacuum step of a blank, which is the same stack with a layer of HfO₂, less this stack's.", "check_against_measurements": "This method missed its check: for six elements, differences between mean shifts were 0.32 V off, where 0.25 was allowed and predicting no change gives 0.44. That supports a large change's direction, and not its size. The other quantities are unchecked. No measured shift was compared for Mo.", "limits": "There is no silicon channel, gate metal or fixed charge, and the layer was put at the interface by hand. The potentials have no explicit long-range electrostatics. PET-MAD's energies favour large dipoles more than r²SCAN's do, so it probably exaggerates differences between layers. The slab's free faces can set its gap. The melt's height is fixed by an assumed volume for each oxide, which the added thickness mostly repeats.", "note": "This is one small glass. Its step scatters from glass to glass by 0.6 to 1.2 V, depending on the layer, so only the mean of many is a prediction. A state's shares are as the DFT code divides it among the atoms, and another division would give other shares.", "zero_of_the_shifts": "The blank only adds HfO₂ to HfO₂, which should shift nothing, yet its vacuum step lies 0.26 ± 0.05 V from that of the stack with no layer, for an unknown cause. So the zero of these shifts is unsure by about that much, and those from the blank were mostly more negative than the measured ones.", "threshold_shift_of_all_cells_V": {"mean": -0.42, "standard_error": 0.08, "cells": 127, "mean_from_the_stack_with_no_layer": -0.156}, "r2SCAN": {"vacuum_step_hafnia_less_silica_eV": -0.489, "slab_gap_eV": 2.337, "highest_filled_state_shares": {"Si": 0.0, "O": 0.94, "Hf": 0.06, "Mo": 0.0, "Ta": 0.0}, "lowest_empty_state_shares": {"Si": 0.0, "O": 0.38, "Hf": 0.01, "Mo": 0.58, "Ta": 0.03}, "threshold_shift_V": -1.428, "largest_force_left_eV_per_angstrom": 0.078, "dopants": {"Mo": {"effective_coordination_number": 3.96, "oxygen_bond_angstrom": 1.787, "share_of_its_oxygens_on_Si": 0.24, "share_of_its_oxygens_on_Hf": 0.32}, "Ta": {"effective_coordination_number": 5.34, "oxygen_bond_angstrom": 1.976, "share_of_its_oxygens_on_Si": 0.0, "share_of_its_oxygens_on_Hf": 0.64}}, "Si_O_Si_bridges": 45, "oxygens_on_one_Si": 6, "O_O_bonds": 0}, "structure_from_the_learned_potentials": {"cell_angstrom": [10.5, 10.5, 30.0], "elements": "Si Si O O Si O Si O O O O O Si O O O Si O O O O Si O O Si O O O O O Si O O O O O O Si O O Si O O O Si O O O O O O Si O Si O O O Si O Si Si O Si Si Si Si Si O Si O Si O O O O Hf O Hf O O Hf O O Hf Hf Hf O Hf Hf O Hf O O O O O O O O Hf Hf O O O Hf Hf O Hf O O O O O Hf O O Hf Hf O O O Hf O O O O O Hf O O O Hf Hf O O O O Hf Hf Hf O O O O O O O O O Mo Mo Mo O O O O O O O O O O Mo Mo Ta O O O Ta O O O O Mo O", "tags": "1110110010101001010011110011100110001110111001110010000001111010000001102221222211111211211112222121222122122211211222111121112111222122112121211111111111111111111111111111111", "positions_angstrom": [[8.838, 8.591, 11.083], [9.914, 4.44, 11.18], [9.234, 7.606, 9.834], [8.092, 8.083, 7.493], [0.11, 2.464, 8.77], [4.619, 1.714, 15.719], [3.524, 4.917, 7.518], [3.116, 3.634, 6.574], [1.815, 9.658, 9.912], [4.098, 6.416, 5.027], [4.299, 3.086, 11.101], [0.769, 2.7, 5.598], [0.617, 0.043, 10.536], [2.774, 8.664, 5.997], [2.64, 6.227, 7.16], [7.734, 1.552, 9.378], [5.498, 5.743, 5.659], [10.5, 3.627, 9.912], [1.29, 6.825, 5.071], [4.812, 10.078, 5.591], [4.224, 8.348, 9.934], [4.521, 4.458, 10.266], [9.882, 2.732, 16.259], [3.859, 0.411, 10.603], [6.309, 0.128, 5.785], [5.06, 5.32, 7.166], [5.018, 7.931, 12.41], [4.274, 5.865, 11.04], [3.452, 4.496, 9.057], [6.863, 2.955, 7.228], [2.055, 2.389, 6.554], [5.179, 1.922, 9.002], [10.182, 9.464, 11.293], [10.346, 6.828, 7.412], [1.585, 2.335, 8.112], [8.13, 5.674, 8.506], [0.937, 1.156, 11.705], [7.617, 0.812, 10.827], [6.174, 1.242, 11.415], [6.619, 6.899, 5.603], [10.166, 1.831, 12.456], [10.384, 0.954, 9.377], [8.396, 4.957, 10.984], [3.594, 10.123, 8.026], [2.75, 7.057, 5.766], [6.088, 4.446, 9.796], [6.531, 6.915, 10.369], [3.574, 9.129, 14.475], [6.418, 1.572, 5.026], [9.166, 7.465, 5.171], [8.791, 1.412, 11.73], [3.431, 10.082, 6.42], [10.021, 4.987, 5.66], [7.791, 7.989, 5.886], [2.642, 0.963, 6.056], [6.151, 4.342, 5.052], [6.517, 0.387, 7.37], [5.025, 7.309, 10.91], [7.697, 9.694, 10.695], [3.405, 9.729, 9.588], [4.858, 1.665, 10.576], [9.66, 3.036, 7.581], [7.291, 5.513, 9.906], [9.029, 7.041, 8.332], [10.364, 6.546, 5.801], [6.956, 3.012, 5.595], [6.589, 1.735, 8.256], [8.534, 3.008, 5.199], [9.867, 3.431, 6.006], [10.14, 3.456, 12.457], [4.057, 7.79, 13.712], [7.341, 9.453, 5.332], [5.988, 7.409, 24.968], [8.38, 9.158, 22.961], [3.18, 0.408, 24.916], [5.751, 4.149, 19.255], [5.659, 2.159, 23.157], [9.797, 0.405, 23.446], [5.987, 0.409, 24.968], [3.13, 9.16, 22.959], [5.584, 7.448, 19.657], [4.261, 9.075, 19.457], [7.315, 2.615, 15.341], [7.934, 2.136, 20.855], [3.041, 2.228, 20.859], [7.131, 9.158, 24.546], [6.931, 5.922, 19.077], [5.547, 0.286, 19.496], [4.546, 7.409, 23.442], [1.26, 3.904, 18.036], [2.868, 8.934, 20.868], [3.482, 10.209, 16.823], [4.367, 7.373, 21.366], [5.659, 5.658, 23.156], [3.13, 2.16, 22.959], [0.738, 0.405, 24.972], [3.13, 5.662, 22.959], [1.271, 0.981, 17.797], [8.428, 3.909, 24.92], [3.072, 5.704, 20.856], [1.883, 5.656, 24.546], [5.987, 3.91, 24.97], [0.408, 9.157, 23.158], [0.359, 5.701, 11.698], [7.132, 5.658, 24.547], [1.883, 2.156, 24.546], [5.053, 4.324, 14.966], [7.132, 2.157, 24.547], [0.738, 3.906, 24.974], [3.178, 3.908, 24.914], [6.237, 0.332, 17.642], [9.498, 7.46, 21.288], [8.38, 2.16, 22.962], [8.33, 9.151, 20.825], [9.18, 9.806, 18.896], [3.18, 7.409, 24.918], [9.795, 7.406, 23.447], [4.546, 3.909, 23.442], [1.917, 7.222, 20.577], [9.382, 5.197, 19.115], [4.351, 3.793, 21.141], [0.154, 3.702, 19.788], [0.408, 5.656, 23.16], [6.267, 2.204, 19.58], [9.326, 2.157, 19.324], [6.854, 9.035, 19.316], [0.407, 2.157, 23.161], [8.308, 5.649, 17.385], [9.525, 3.948, 21.401], [6.975, 0.32, 21.027], [0.739, 7.406, 24.971], [1.884, 9.155, 24.545], [9.795, 3.906, 23.447], [7.618, 0.371, 13.96], [8.429, 7.409, 24.921], [8.429, 0.407, 24.919], [7.085, 4.088, 20.854], [7.58, 9.352, 17.381], [4.547, 0.41, 23.443], [8.276, 5.802, 20.82], [5.658, 9.159, 23.156], [9.535, 0.368, 21.268], [8.38, 5.66, 22.961], [5.541, 8.155, 17.308], [1.323, 9.825, 20.063], [1.847, 4.156, 20.762], [8.39, 7.796, 12.442], [7.986, 5.992, 15.101], [10.032, 7.817, 14.716], [8.521, 1.29, 15.033], [5.585, 3.195, 16.078], [8.404, 7.549, 14.362], [4.383, 5.735, 19.312], [2.589, 4.174, 12.528], [4.408, 3.29, 17.591], [6.986, 7.4, 21.124], [3.65, 1.454, 19.032], [4.733, 7.107, 15.011], [1.132, 1.894, 20.341], [4.071, 0.464, 21.32], [1.124, 4.901, 14.619], [10.165, 5.341, 16.568], [4.045, 8.448, 16.322], [0.665, 3.856, 16.353], [0.152, 0.509, 19.276], [2.162, 2.74, 15.938], [8.396, 7.528, 17.469], [2.708, 6.925, 13.204], [3.123, 1.542, 17.161], [6.755, 4.15, 17.37], [7.431, 8.704, 15.278], [8.825, 0.231, 16.398], [2.818, 7.524, 16.989], [1.659, 5.443, 13.042], [10.098, 1.434, 14.018]]}, "structure_after_r2SCAN": {"cell_angstrom": [10.5, 10.5, 30.0], "elements": "Si Si O O Si O Si O O O O O Si O O O Si O O O O Si O O Si O O O O O Si O O O O O O Si O O Si O O O Si O O O O O O Si O Si O O O Si O Si Si O Si Si Si Si Si O Si O Si O O O O Hf O Hf O O Hf O O Hf Hf Hf O Hf Hf O Hf O O O O O O O O Hf Hf O O O Hf Hf O Hf O O O O O Hf O O Hf Hf O O O Hf O O O O O Hf O O O Hf Hf O O O O Hf Hf Hf O O O O O O O O O Mo Mo Mo O O O O O O O O O O Mo Mo Ta O O O Ta O O O O Mo O", "tags": "1110110010101001010011110011100110001110111001110010000001111010000001102221222211111211211112222121222122122211211222111121112111222122112121211111111111111111111111111111111", "positions_angstrom": [[8.856, 8.645, 11.068], [9.97, 4.48, 11.141], [9.23, 7.644, 9.821], [8.092, 8.083, 7.493], [0.112, 2.463, 8.765], [4.413, 1.946, 15.574], [3.524, 4.917, 7.518], [3.116, 3.634, 6.574], [1.849, 9.686, 9.926], [4.098, 6.416, 5.027], [4.278, 3.088, 11.101], [0.769, 2.7, 5.598], [0.648, 0.071, 10.54], [2.774, 8.664, 5.997], [2.64, 6.227, 7.16], [7.757, 1.586, 9.353], [5.498, 5.743, 5.659], [10.528, 3.636, 9.886], [1.29, 6.825, 5.071], [4.812, 10.078, 5.591], [4.235, 8.333, 9.902], [4.53, 4.461, 10.279], [9.652, 3.003, 16.086], [3.937, 0.383, 10.612], [6.309, 0.128, 5.785], [5.06, 5.32, 7.166], [5.036, 7.979, 12.382], [4.283, 5.872, 11.044], [3.468, 4.505, 9.059], [6.863, 2.955, 7.228], [2.055, 2.389, 6.554], [5.189, 1.928, 9.013], [10.213, 9.492, 11.293], [10.346, 6.828, 7.412], [1.585, 2.335, 8.112], [8.13, 5.674, 8.506], [0.984, 1.196, 11.69], [7.663, 0.881, 10.821], [6.228, 1.325, 11.417], [6.619, 6.899, 5.603], [10.228, 1.896, 12.445], [10.398, 0.954, 9.37], [8.439, 4.978, 10.976], [3.594, 10.123, 8.026], [2.75, 7.057, 5.766], [6.104, 4.44, 9.826], [6.544, 6.919, 10.366], [3.547, 9.305, 14.342], [6.418, 1.572, 5.026], [9.166, 7.465, 5.171], [8.862, 1.507, 11.676], [3.431, 10.082, 6.42], [10.021, 4.987, 5.66], [7.791, 7.989, 5.886], [2.642, 0.963, 6.056], [6.151, 4.342, 5.052], [6.517, 0.387, 7.37], [5.037, 7.315, 10.903], [7.737, 9.766, 10.675], [3.434, 9.729, 9.592], [4.883, 1.677, 10.594], [9.66, 3.036, 7.581], [7.304, 5.515, 9.919], [9.029, 7.041, 8.332], [10.364, 6.546, 5.801], [6.956, 3.012, 5.595], [6.589, 1.735, 8.256], [8.534, 3.008, 5.199], [9.867, 3.431, 6.006], [10.222, 3.525, 12.432], [4.019, 7.923, 13.655], [7.341, 9.453, 5.332], [5.788, 7.612, 24.856], [8.181, 9.361, 22.849], [2.981, 0.611, 24.804], [5.573, 4.338, 19.116], [5.46, 2.362, 23.045], [9.598, 0.608, 23.334], [5.788, 0.612, 24.856], [2.931, 9.362, 22.847], [5.405, 7.64, 19.529], [4.083, 9.281, 19.346], [7.16, 2.67, 15.177], [7.75, 2.344, 20.746], [2.857, 2.434, 20.751], [6.932, 9.361, 24.434], [6.758, 6.108, 18.942], [5.366, 0.492, 19.398], [4.346, 7.612, 23.329], [1.082, 3.992, 17.94], [2.692, 9.132, 20.751], [3.332, 10.432, 16.7], [4.191, 7.571, 21.246], [5.46, 5.861, 23.044], [2.93, 2.362, 22.847], [0.539, 0.608, 24.86], [2.93, 5.865, 22.847], [1.096, 1.178, 17.675], [8.229, 4.112, 24.808], [2.899, 5.908, 20.738], [1.684, 5.858, 24.434], [5.788, 4.112, 24.858], [0.209, 9.36, 23.046], [0.445, 5.743, 11.554], [6.933, 5.861, 24.434], [1.684, 2.359, 24.434], [5.045, 4.5, 14.814], [6.933, 2.36, 24.435], [0.538, 4.109, 24.862], [2.979, 4.111, 24.802], [6.072, 0.532, 17.526], [9.312, 7.66, 21.172], [8.18, 2.362, 22.85], [8.155, 9.352, 20.72], [9.003, 9.995, 18.794], [2.98, 7.612, 24.805], [9.596, 7.609, 23.334], [4.347, 4.112, 23.33], [1.755, 7.424, 20.427], [9.226, 5.398, 19.008], [4.165, 3.992, 21.014], [-0.026, 3.895, 19.694], [0.208, 5.859, 23.048], [6.091, 2.402, 19.468], [9.141, 2.353, 19.209], [6.67, 9.246, 19.221], [0.208, 2.36, 23.049], [8.17, 5.83, 17.282], [9.324, 4.136, 21.286], [6.794, 0.526, 20.925], [0.54, 7.609, 24.859], [1.685, 9.358, 24.433], [9.596, 4.109, 23.335], [7.685, 0.451, 13.82], [8.23, 7.612, 24.809], [8.23, 0.61, 24.807], [6.895, 4.295, 20.726], [7.403, 9.55, 17.302], [4.348, 0.613, 23.331], [8.091, 6.002, 20.705], [5.459, 9.362, 23.044], [9.358, 0.571, 21.152], [8.18, 5.863, 22.849], [5.356, 8.345, 17.252], [1.151, 10.031, 19.954], [1.662, 4.366, 20.65], [8.391, 7.871, 12.42], [7.932, 6.164, 15.036], [9.854, 8.163, 14.793], [8.475, 1.421, 14.944], [5.495, 3.341, 15.929], [8.282, 7.765, 14.352], [4.207, 5.928, 19.184], [2.663, 4.267, 12.659], [4.27, 3.467, 17.449], [6.804, 7.588, 20.998], [3.458, 1.668, 18.912], [4.59, 7.245, 14.99], [0.951, 2.097, 20.225], [3.89, 0.672, 21.199], [0.983, 5.169, 14.529], [10.098, 5.593, 16.521], [3.89, 8.677, 16.233], [0.5, 4.065, 16.254], [-0.021, 0.71, 19.161], [1.991, 2.976, 15.794], [8.182, 7.704, 17.37], [2.671, 7.087, 13.091], [2.95, 1.774, 17.042], [6.629, 4.302, 17.236], [7.196, 8.885, 15.184], [8.712, 0.378, 16.321], [2.622, 7.781, 16.852], [1.677, 5.563, 12.978], [10.117, 1.517, 14.001]]}, "run_times": ["melt and quench of 2 cells with the learned potential PET-MAD, 64 runs (175 atoms): 2,414 to 6,155 s each on 4 vCPUs (AMD EPYC, Intel Xeon).", "r²SCAN relaxation, 128 runs (175 atoms): 132 to 1,248 s each on 16 vCPUs (AMD EPYC, Intel Xeon).", "HSE06 single point, 4 runs (175 atoms): 655 to 1,782 s each on 16 vCPUs (AMD EPYC, Intel Xeon)."]}